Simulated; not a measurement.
{"formula": "CH4O7P2Pu", "space_group": "P-1", "property": "magnetic ordering temperature, exchange couplings and magnons", "method": {"name": "r²SCAN+rVV10 fit to collinear orders' energies, with a classical Monte Carlo", "program": "The DFT code and UppASD 6.0.2", "known_error": "Our tests had too few crystals with such spins to give its error."}, "notes": ["These values belong to the calculated collinear order, which may well not be the real one, and another order would have others.", "The couplings are from the energies of collinear orders, with the relaxed crystal held. 27 runs were made, in cells of up to 120 atoms. The k-meshes have 12 to 18 points.", "The Curie–Weiss temperature is much rougher than an ordering temperature, and can have the wrong sign where couplings compete.", "With the same couplings, quantum spins S would have mean-field and Curie–Weiss temperatures (S + 1)/S times as large as these classical ones.", "An element's sites are numbered as they come in the structure.", "The remaining notes are on the crystal's structure and ground state.", "A partly filled 5f shell has several states in r²SCAN, and a calculation can end in one that is up to 0.1 eV per atom above the lowest, with another gap and another ranking of the magnetic orders.", "r²SCAN puts the filled 5f levels of plutonium too high and the empty ones too low, so the real gap may be much wider than r²SCAN's, as it was by 1.5 to 2 eV in our tests of three dioxides.", "r²SCAN+rVV10 can choose the wrong magnetic order, or give one to a crystal that really has none."], "caution": "Some of these results are doubtful; see the notes after them.", "structure": {"cell": {"a": 8.608, "b": 8.655, "c": 9.533, "alpha": 70.78, "beta": 73.02, "gamma": 82.67}, "sites": [["Pu", "2i", 0.1752, 0.4336, 0.2176], ["Pu", "2i", 0.3041, 0.0395, 0.7884], ["H", "2i", 0.0139, 0.8146, 0.8954], ["H", "2i", 0.0623, 0.8002, 0.0482], ["H", "2i", 0.1744, 0.9227, 0.459], ["H", "2i", 0.2957, 0.7779, 0.3767], ["H", "2i", 0.3056, 0.5623, 0.5626], ["H", "2i", 0.3544, 0.7557, 0.0908], ["H", "2i", 0.4673, 0.4489, 0.6311], ["H", "2i", 0.4939, 0.6166, 0.0769], ["C", "2i", 0.1984, 0.8712, 0.3637], ["C", "2i", 0.3749, 0.5447, 0.6467], ["P", "2i", 0.0223, 0.7717, 0.3752], ["P", "2i", 0.235, 0.4567, 0.8307], ["P", "2i", 0.2753, 0.0272, 0.1846], ["P", "2i", 0.4789, 0.7287, 0.6065], ["O", "2i", 0.0296, 0.3414, 0.4596], ["O", "2i", 0.0689, 0.5427, 0.8323], ["O", "2i", 0.0719, 0.6747, 0.2593], ["O", "2i", 0.096, 0.8397, 0.936], ["O", "2i", 0.1069, 0.0968, 0.665], ["O", "2i", 0.17, 0.1836, 0.1887], ["O", "2i", 0.2308, 0.2758, 0.8427], ["O", "2i", 0.2638, 0.964, 0.0562], ["O", "2i", 0.3003, 0.4745, 0.9582], ["O", "2i", 0.3563, 0.8516, 0.6638], ["O", "2i", 0.3831, 0.3192, 0.3146], ["O", "2i", 0.3845, 0.6406, 0.1349], ["O", "2i", 0.4515, 0.2097, 0.569], ["O", "2i", 0.4525, 0.0514, 0.1723]], "relaxed_in": "r²SCAN+rVV10", "starting_structure": "a measured one from the Crystallography Open Database"}, "values": {"curie_temperature_K": null}, "ground_state": {"method": "r²SCAN+rVV10", "program": "dft", "energy_above_hull_meV_per_atom": 67, "magnetic_order": "ferromagnetic", "kind_of_order_is_decided_in_this_method": false}, "notes_on_the_results": {"notes": ["Because of the f moments of Pu, none of the figures below is given as a value.", "They are fitted to E = −Σ J e·e over pairs of unit vectors, so a positive J favours parallel spins. There are 16 couplings, out to 8.5 Å, which take in those of longer bonds. Of the couplings, 6 are too small to tell from none, and taken as none. The fit misses the energies by 0.01 meV per spin, where those energies span 1.0 meV per spin. The spins are Pu1 4.0 and Pu2 4.0 μB, by the orders' net moments. Spin–orbit coupling is left out, and the functional describes the f moments of Pu badly, so what follows may be far from the truth. One of the orders lies 0.07 meV per spin below the calculated order.", "The chief couplings in meV, each with the first atom's number of such neighbours: Pu2–Pu2 +0.07 (1 at 5.56 Å), +0.27 (1 at 5.76 Å), +0.06 (1 at 8.50 Å); Pu1–Pu2 +0.19 (1 at 5.67 Å), +0.43 (1 at 5.74 Å), +0.34 (1 at 5.74 Å), −0.11 (1 at 5.93 Å), +0.01 (1 at 6.77 Å), +0.04 (1 at 8.24 Å); Pu1–Pu1 +0.08 (1 at 5.75 Å).", "All of one atom's couplings add up to: Pu1 +0.98, Pu2 +1.30 meV.", "Cooled in UppASD, the model ends in another collinear order, 0.07 meV per spin below this order. That gain is 11.1% of the cooled state's energy. In that state the Pu2–Pu2 pairs at 5.56 Å that are parallel in this order have a mean cosine of −1.00, and the Pu1–Pu2 pairs at 5.93 Å that are parallel in this order have a mean cosine of −1.00.", "In a classical Monte Carlo (UppASD) the cooled state orders at 2.5 K, against 5.0 K in mean field. That state isn't the collinear order that was calculated. In one direction the order has next to no stiffness, so the Monte Carlo's figure depends much on the shape of the sample that was simulated, and isn't given as a value. The Curie–Weiss temperature is +4.4 K for these classical spins.", "The remaining notes are on the crystal's structure and ground state.", "The ground state's moments on plutonium are the spins alone, without the orbital moments that spin–orbit coupling brings. The real moments on plutonium, and their order, may be quite different, or they may vanish.", "The magnetic order is undecided, since the lowest states are too close to rank with confidence.", "The gap depends on the order: in r²SCAN+rVV10 and on the same k-points, another state, with opposed spins and no net moment, has a gap that is 0.07 eV wider."]}, "run_times": {"this_property": ["r²SCAN+rVV10 single point, 25 runs (spin-polarised): from 3.2 min (60 atoms, 18 k-points) to 23 min (120 atoms, 12 k-points) on 16 vCPUs (AMD EPYC), summing to 3.2 h.", "r²SCAN+rVV10 single point, 2 runs (120 atoms, 12 k-points, spin-polarised): 3.9 to 28 min each on 32 vCPUs (AMD EPYC).", "r²SCAN+rVV10 single point, with its SCF unconverged (120 atoms, 12 k-points, spin-polarised): 11 min on 16 vCPUs (AMD EPYC).", "UppASD, classical Heisenberg Monte Carlo temperature scan with the model's ground state (4 spins and 16 couplings per cell, supercells of some thousands of spins): 27 s on 16 vCPUs (AMD EPYC).", "Together these used 72 vCPU-hours."]}}